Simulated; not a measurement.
{"formula": "C16H15BrN2O2", "space_group": "Cc", "property": "refractive index and optical absorption", "method": {"name": "r²SCAN+rVV10 by independent particles, moved to HSE06's gap, without excitons, local fields, phonons or spin–orbit coupling", "program": "dft", "known_error": "In our tests on three crystals of molecules or rare-gas atoms the refractive index was 6 to 9% too high, partly because their relaxed cells are denser than the measured ones."}, "notes": ["Local fields, which are strong in a molecule or a molecular ion, would lower the index most along its bonds, and can halve the birefringence, though they hardly changed a carbonate's.", "The onsets rest on HSE06's gap, which is too narrow in such crystals, and leave out excitons, which lower a real edge and so take back much of that error, or reverse it. In our two tests, that gap lay 0.3 and 0.4 eV above the measured edge of absorption.", "Coordinates of k are in the reciprocal axes of the conventional cell."], "caution": "The crystal's structure or ground state is in some doubt; see the notes after the results.", "structure": {"cell": {"a": 4.302, "b": 24.307, "c": 12.995, "beta": 97.42}, "sites": [["C", "4a", 0, 0.0015, 0], ["C", "4a", -0.0328, 0.349, 0.6636], ["C", "4a", -0.001, 0.0961, 0.9252], ["C", "4a", 0.1477, 0.462, 0.6528], ["C", "4a", 0.1436, 0.3688, 0.5833], ["C", "4a", 0.1918, 0.1306, 0.3126], ["C", "4a", 0.2406, 0.4836, 0.1505], ["C", "4a", 0.2317, 0.4244, 0.5784], ["C", "4a", 0.2291, 0.3319, 0.5104], ["C", "4a", 0.225, 0.1757, 0.4888], ["C", "4a", 0.4174, 0.4656, 0.0744], ["C", "4a", 0.4104, 0.4429, 0.5001], ["C", "4a", 0.3987, 0.3491, 0.4333], ["C", "4a", 0.4034, 0.1467, 0.4109], ["C", "4a", 0.4345, 0.1916, 0.5876], ["C", "4a", 0.4632, 0.0565, 0.2336], ["H", "4a", 0.0208, 0.3901, 0.9456], ["H", "4a", 0.039, 0.3449, 0.1276], ["H", "4a", 0.0854, 0.3257, 0.8895], ["H", "4a", 0.0317, 0.0977, 0.328], ["H", "4a", 0.139, 0.0139, 0.4422], ["H", "4a", 0.127, 0.2817, 0.0715], ["H", "4a", 0.0325, 0.1497, 0.5075], ["H", "4a", 0.0589, 0.1662, 0.2806], ["H", "4a", 0.1118, 0.2122, 0.4514], ["H", "4a", 0.1771, 0.4556, 0.2093], ["H", "4a", 0.1592, 0.2894, 0.5154], ["H", "4a", 0.2469, 0.0423, 0.8405], ["H", "4a", 0.2338, 0.1108, 0.8033], ["H", "4a", 0.3046, 0.2137, 0.6414], ["H", "4a", 0.4941, 0.4231, 0.0742], ["O", "4a", 0.3902, 0.0256, 0.3019], ["O", "4a", 0.3989, 0.1994, 0.1747], ["N", "4a", 0.1702, 0.0811, 0.8506], ["N", "4a", 0.3733, 0.1111, 0.2319], ["Br", "4a", -0.0052, 0.2035, 0.8341]], "relaxed_in": "r²SCAN+rVV10", "starting_structure": "a measured one from the Crystallography Open Database"}, "values": {"refractive_index_at_long_wavelengths": 1.93, "electronic_permittivity": 3.72, "refractive_index_at_589_nm": 2.39, "refractive_index_at_589_nm_by_polarisation": {"at 41° from a": 1.63, "along b": 2.14, "at 33° from c": 3.15}, "birefringence_at_long_wavelengths": 0.572, "birefringence_at_589_nm": 1.514, "abbe_number": null, "onset_of_direct_absorption_at_1_per_μm_eV": 2.13, "onset_above_band_gap_eV": 0.0, "onset_of_direct_absorption_at_10_per_μm_eV": 2.57, "direct_absorption_at_589_nm_per_μm": 0, "efficiency_of_an_ideal_solar_cell_0.5_μm_thick_by_direct_absorption_percent": 19.4}, "ground_state": {"method": "r²SCAN+rVV10", "program": "dft", "energy_above_hull_meV_per_atom": 175, "magnetic_order": "none"}, "notes_on_the_results": {"notes": ["Every transition is moved up by 0.56 eV, which makes the least direct gap 2.13 eV, as in HSE06. That is also its band gap.", "The transition across r²SCAN+rVV10's least direct gap, at the zone-boundary point k = (0.5, 0.5, 0), is weak: its Kane energy 2|p|²/m is 0.76 eV, as a mean over polarisations. The first transition at that point whose mean Kane energy is 1 eV or more lies 2.00 eV higher.", "Some polarisation reaches 1 per μm at 2.13 eV, and at 2.46 eV all of them do, a spread of 0.34 eV. The first polarisation lies at 33° from c and the last at 45° from a, 86° apart.", "Up to 9 eV, the mean ε₂, smoothed by 0.1 eV, has 6 peaks, of which the lowest in energy and the most prominent are 1.6 at 2.6 eV, 5.8 at 4.3 eV, 3.1 at 6.2 eV and 1.4 at 8.7 eV.", "The mean index doesn't rise from 656 nm to 486, where it is 2.11 and 2.07, so it has no Abbe number.", "Sunlight (AM1.5G) offers 12.0 mA/cm² above the band gap of 2.13 eV, of which a film 500 nm thick on a mirror, with no reflection at its front, absorbs 11.6. With only the radiative loss of a perfect absorber with that gap, a film's efficiency would be 19.4%.", "The remaining notes are on the crystal's structure and ground state.", "Its volume ends 7% smaller than in the measured structure from which it began. The calculation leaves out thermal and zero-point expansion.", "In our tests on crystals of molecules, so narrow a gap in r²SCAN+rVV10 was typically 25 to 40% narrower than HSE06's, which may itself be too narrow."]}, "run_times": {"this_property": ["HSE06 single point with band energies (72 atoms, 20 k-points, bands at 3 k-points): 75 s on 32 vCPUs (Intel Xeon).", "r²SCAN+rVV10 single point with independent-particle optics (72 atoms, 45 k-points, 276 bands, k·p interpolation between the k-points): 57 s on 16 vCPUs (AMD EPYC).", "r²SCAN+rVV10 single point with independent-particle optics (72 atoms, 45 k-points, 1 k-point for the optics, 92 empty bands): 45 s on 16 vCPUs (AMD EPYC).", "Together these used 67 vCPU-minutes."]}}